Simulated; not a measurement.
{"formula": "Sc2TiAl9", "space_group": "P4/mmm", "property": "orbital make-up of the electronic states", "method": {"name": "r²SCAN, with Löwdin's projections of the states", "program": "our DFT code", "known_error": "In our tests on 61 crystals, our DFT code and VASP agreed within 0.05 eV on a centre and 1 point on a share nine times in ten, but another choice of orbitals often changes a share by 10 to 60% of itself, and typically moves a centre by 0.1 eV, or by 0.3 for an early metal's d and 0.7 for a metal's p."}, "notes": ["Our DFT code projects the states on free atoms' orbitals, made orthogonal by Löwdin's method, and our own script averages over energy, so counts and shares are approximate.", "A shell's centre is the mean energy of the middle 80% of its filled states, over all its element's atoms, and its marks are the means around their 10% and 90% points. Its count includes its share of the bonds, so a formally empty shell has one too.", "Energies are from the Fermi level, and states are counted down to −17 eV. A shell may have gaps between its marks, so its centre is a mean and needn't be a level. Weight in a distant band can pull a mark far out, and the centre too.", "Densities of states are of both spins, and are converged to about 5%, except beside narrow peaks and in dips. Those at the Fermi level are averaged over about 0.1 eV, so beside a steep edge they take in its tail.", "The rest of the states lies in shells that aren't named, such as most elements' outer s, or in no orbital, as between the atoms. Most metals' empty p shells aren't projected on, so their neighbours' counts and shares take in part of that weight.", "The d shell of Sc is wide enough to take in part of the neighbours' states, so its weight in the filled states and at the Fermi level can be too high."], "structure": {"cell": {"a": 4.046, "c": 12.1}, "sites": [["Sc", "2g", 0, 0, 0.3303], ["Ti", "1a", 0, 0, 0], ["Al", "1c", 0.5, 0.5, 0], ["Al", "2e", 0, 0.5, 0.5], ["Al", "2h", 0.5, 0.5, 0.3305], ["Al", "4i", 0, 0.5, 0.1609]], "relaxed_in": "r²SCAN", "starting_structure": "a calculated one from the Alexandria database"}, "values": {"filled_shells": {"Sc 3d": {"electrons_per_atom": 2.2, "centre_eV": -2.18, "lower_mark_eV": -5.3, "upper_mark_eV": -0.4}, "Ti 3d": {"electrons_per_atom": 3.2, "centre_eV": -2.04, "lower_mark_eV": -4.8, "upper_mark_eV": -0.4}, "Al 3p": {"electrons_per_atom": 2.2, "centre_eV": -3.86, "lower_mark_eV": -8.0, "upper_mark_eV": -1.2}}, "states_at_the_fermi_level_per_eV_per_atom": 0.3, "mean_states_per_eV_per_atom_in_ranges_from_the_fermi_level": {"−1.5 to 0 eV": 0.33, "−0.3 to 0 eV": 0.33, "0 to 0.3 eV": 0.33, "0 to 1.5 eV": 0.55}, "shares_at_the_fermi_level_percent": {"Al 3p": 35, "Ti 3d": 25, "Sc 3d": 22, "the rest": 17}, "states_at_the_fermi_level_per_eV_per_atom_of_its_element": {"Sc 3d": 0.4, "Ti 3d": 0.93, "Al 3p": 0.14}}, "ground_state": {"method": "r²SCAN", "program": "our DFT code", "energy_above_hull_meV_per_atom": 12, "magnetic_order": "none"}, "notes_on_the_results": {"notes": ["Within 1.5 eV of the Fermi level the density of states, per eV and atom and averaged over about 0.1 eV, is highest (0.70) at +1.05 eV. Within 1.5 eV of the Fermi level it is lowest (0.28) at +0.05 eV."]}, "run_times": {"this_property": ["Our DFT code, r²SCAN single point with density of states (12 atoms, 243 k-points, 1,536-point k-mesh for the density of states): 9 s on 16 vCPUs (AMD EPYC)."]}}